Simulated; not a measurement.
{"formula": "TcBr3", "space_group": "P6_3/mcm", "property": "altermagnetism and spin splitting", "method": {"name": "r²SCAN+rVV10", "program": "dft", "known_error": "Its classing of a given order agreed with a second analysis for all 137 antiferromagnets in our tests, so it is as sure as the calculated order and structure."}, "notes": ["These values belong to the calculated collinear order, which may well not be the real one, and another order would have others.", "In the calculated order, spins are opposed in half of the Tc–Tc pairs at 3.07 Å. The real crystal's pattern can be another.", "The remaining notes are on the crystal's structure and ground state.", "A real form can lie above another if it is made at high pressure or temperature. DFT can also misrank two forms, as r²SCAN puts rutile above anatase, and hcp Co above bcc.", "Without a U, the gap in r²SCAN+rVV10 of a compound with moments on an open d shell can be several times too narrow.", "r²SCAN+rVV10 can choose the wrong magnetic order, or give one to a crystal that really has none."], "caution": "The crystal's structure or ground state is in some doubt; see the notes after the results.", "values": {"is_altermagnet": false, "largest_spin_moment_within_a_sphere_μB": 1.46, "best_other_order_less_best_altermagnet_meV_per_magnetic_atom": -106}, "structure": {"cell": {"a": 6.457, "c": 6.133}, "sites": [["Tc", "2b", 0, 0, 0], ["Br", "6g", 0.3132, 0, 0.25]], "relaxed_in": "r²SCAN+rVV10", "starting_structure": "a calculated one from the Materials Project"}, "ground_state": {"method": "r²SCAN+rVV10", "program": "dft", "energy_above_hull_meV_per_atom": 37, "magnetic_order": "antiferromagnetic"}, "notes_on_the_results": {"notes": ["It isn't an altermagnet, since a translation takes one spin's atoms to the other's, which makes the two spins' bands the same at every k-point. Of the orders that were searched, the best altermagnet lies 106 meV per Tc higher. That compares the best order of each sort on the structure and k-points of the search's rougher runs, and so leaves out what each gains by relaxing.", "The remaining notes are on the crystal's structure and ground state.", "Another structure of this formula, one built by analogy with a form of TcCl₃, in space group R-3m, lies 27 meV per atom below the crystal.", "In its magnetic order, a distortion strains the crystal by up to 0.5% and shifts atoms by up to 0.05 Å, which is averaged out in the structure that is given."]}}